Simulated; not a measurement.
{"formula": "MgCoSn2V3(PO4)6", "space_group": "P1", "property": "relaxed structure and formation energy", "method": {"name": "r²SCAN+U (U = 2.3 eV on Co and 1 eV on V)", "program": "dft", "known_error": "On oxides and halides with a U in our tests, it missed measured formation enthalpies by 0.03 eV per atom and volumes by 1% on average. Its competing phases and elements may have used any of our builds. Put on one zero, their energies agreed within 0.13 meV per atom in nine of ten, but about one magnetic run in fifty ended in another state."}, "notes": ["A learned potential took the relaxation's first steps, and DFT finished it. No distortion of lower symmetry was looked for, except any that an order of spins or orbitals brings, so the crystal may be unstable against one.", "The values with spin–orbit coupling rest on a further run, with no atom moved and the spins started along c. All the others leave it out.", "The hull is built from a list of measured and predicted phases of these elements, in the same method. Most of those were relaxed by a learned potential and then loosely by DFT, which in a few left the potential's cell as it was.", "The energies of the metals with a U, and of O₂, F₂ and Cl₂, each have a shift that is fitted to measured formation enthalpies.", "A label such as Sn1 counts that element's sites, in the structure's order.", "In our tests on oxides, the gap in r²SCAN with a U missed measured ones by 0.5 eV on average, and was about as often too wide as too narrow.", "r²SCAN+U can choose the wrong magnetic order, or give one to a crystal that really has none."], "caution": "Some of these results are doubtful; see the notes after them.", "structure": {"cell": {"a": 8.341, "b": 8.408, "c": 9.073, "alpha": 90.27, "beta": 117.14, "gamma": 119.06}, "sites": [["Mg", "1a", -0.0086, -0.0052, -0.0009], ["Co", "1a", 0.2963, 0.2732, 0.895], ["Sn", "1a", 0.4656, 0.915, 0.8126], ["Sn", "1a", 0.6131, 0.4263, 0.406], ["V", "1a", 0.2795, 0.7437, 0.3934], ["V", "1a", 0.8782, 0.0706, 0.2843], ["V", "1a", 0.9009, 0.5675, 0.8031], ["P", "1a", 0.0763, 0.4452, 0.5831], ["P", "1a", 0.0943, 0.3805, 0.0988], ["P", "1a", 0.3641, 0.9372, 0.0907], ["P", "1a", 0.364, 0.1545, 0.5827], ["P", "1a", 0.7859, 0.8723, 0.5934], ["P", "1a", 0.8086, 0.6665, 0.0946], ["O", "1a", 0.008, 0.6966, 0.2621], ["O", "1a", 0.175, 0.1399, 0.4255], ["O", "1a", 0.2058, 0.5079, 0.2809], ["O", "1a", 0.1983, 0.6511, 0.567], ["O", "1a", 0.219, 0.7835, 0.9103], ["O", "1a", 0.2358, 0.4192, 0.7272], ["O", "1a", 0.2565, 0.3878, 0.0623], ["O", "1a", 0.2941, 0.0776, 0.0767], ["O", "1a", 0.3466, 0.1222, 0.7443], ["O", "1a", 0.3536, 0.8484, 0.233], ["O", "1a", 0.3993, 1.0016, 0.5376], ["O", "1a", 0.5549, 0.7988, 0.5509], ["O", "1a", 0.565, 0.3542, 0.6275], ["O", "1a", 0.5904, 0.033, 0.1201], ["O", "1a", 0.6192, 0.4718, 0.0445], ["O", "1a", 0.7916, 0.836, 0.127], ["O", "1a", 0.8081, 0.6968, 0.6144], ["O", "1a", 0.8096, 0.93, 0.4454], ["O", "1a", 0.8721, 0.7114, 0.9537], ["O", "1a", 0.9078, 0.4417, 0.6211], ["O", "1a", 0.94, 0.4216, 0.9568], ["O", "1a", 0.9534, 0.1739, 0.0999], ["O", "1a", 0.9408, 0.3031, 0.4068], ["O", "1a", 0.9467, 0.0252, 0.7688]], "relaxed_in": "r²SCAN+U (U = 2.3 eV on Co and 1 eV on V)", "before_relaxation": {"source": "a calculated one from the Materials Project", "space_group": "P1", "cell": {"a": 8.517, "b": 8.588, "c": 9.193, "alpha": 90.62, "beta": 117.43, "gamma": 119.38}, "sites": [["Mg", "1a", 0, 0, 0], ["Co", "1a", 0.2965, 0.2818, 0.8918], ["Sn", "1a", 0.4669, 0.9228, 0.8149], ["Sn", "1a", 0.6049, 0.4269, 0.3918], ["V", "1a", 0.2786, 0.7445, 0.3934], ["V", "1a", 0.8784, 0.0669, 0.2852], ["V", "1a", 0.897, 0.5677, 0.7981], ["P", "1a", 0.0769, 0.4489, 0.5844], ["P", "1a", 0.0861, 0.3744, 0.0928], ["P", "1a", 0.3641, 0.9378, 0.0943], ["P", "1a", 0.3654, 0.157, 0.5819], ["P", "1a", 0.7865, 0.8723, 0.5925], ["P", "1a", 0.8095, 0.6698, 0.0946], ["O", "1a", 0.007, 0.7002, 0.2632], ["O", "1a", 0.1778, 0.1375, 0.4204], ["O", "1a", 0.1977, 0.5075, 0.2728], ["O", "1a", 0.2044, 0.6494, 0.5657], ["O", "1a", 0.2123, 0.783, 0.9125], ["O", "1a", 0.2341, 0.4338, 0.7402], ["O", "1a", 0.251, 0.3734, 0.0669], ["O", "1a", 0.3019, 0.0811, 0.0831], ["O", "1a", 0.3505, 0.1384, 0.7444], ["O", "1a", 0.3557, 0.8551, 0.2378], ["O", "1a", 0.3961, 0.9992, 0.5453], ["O", "1a", 0.56, 0.8074, 0.5513], ["O", "1a", 0.5664, 0.3518, 0.6213], ["O", "1a", 0.5878, 0.0283, 0.1231], ["O", "1a", 0.6189, 0.4771, 0.0472], ["O", "1a", 0.7907, 0.8367, 0.1235], ["O", "1a", 0.7993, 0.695, 0.6133], ["O", "1a", 0.8118, 0.9233, 0.4446], ["O", "1a", 0.8711, 0.7108, 0.9545], ["O", "1a", 0.9048, 0.4494, 0.6088], ["O", "1a", 0.9404, 0.4143, 0.9452], ["O", "1a", 0.9412, 0.1692, 0.0924], ["O", "1a", 0.9501, 0.3, 0.4133], ["O", "1a", 0.953, 0.027, 0.7687]]}}, "values": {"formation_energy_eV_per_atom": -2.385, "energy_above_hull_meV_per_atom": 60, "band_gap_eV": 0.77, "gap_is_direct": true, "least_direct_gap_eV": 0.77, "density_g_per_cm3": 3.66, "volume_Å3_per_atom": 12.8, "magnetic_order": "ferrimagnetic", "kind_of_order_is_decided_in_this_method": false, "net_moment_μB_per_formula_unit": 2.0, "formation_energy_with_spin_orbit_eV_per_atom": -2.383, "band_gap_with_spin_orbit_eV": 0.77, "dimensions_of_bonding": 3, "is_polar": true, "nearest_neighbours_Å": {"P–O": 1.49, "V–O": 1.84, "Mg–O": 1.98, "Co–O": 2.0, "Sn–O": 2.23}, "neighbours": {"Mg": "5 O (4 at 1.98 to 2.04 and 1 at 2.35 Å) [1 more O at 2.80 Å]", "Co": "6 O at 2.00 to 2.33 Å [CoO₆ octahedron, uneven bonds, angles 74 to 96°]", "Sn1": "5 O at 2.34 to 2.49 Å", "Sn2": "3 O (1 at 2.23, 1 at 2.25 and 1 at 2.28 Å) [distorted SnO₃ trigonal pyramid]", "V1": "6 O at 1.84 to 2.02 Å [VO₆ octahedron, uneven bonds, angles 83 to 96°]", "V2 and V3": "6 O at 1.88 to 2.15 Å [VO₆ octahedron, uneven bonds, angles 77 to 100°]", "P1, P2, P3, P4, P5 and P6": "4 O at 1.49 to 1.58 Å", "O1, O2, O3, O10, O12, O18, O21 and O23": "1 P at 1.49 to 1.56 Å and 1 V at 1.84 to 2.00 Å (P–O–V 141 to 166°)", "O4, O5, O11, O13, O14, O17 and O20": "1 P at 1.53 to 1.58 Å, 1 V at 1.99 to 2.15 Å and 1 Sn at 2.23 to 2.49 Å", "O6, O7 and O15": "1 P at 1.49 to 1.51 Å and 1 Co at 2.00 to 2.04 Å (P–O–Co 145 to 150°)", "O8 and O24": "1 P at 1.53 Å, 1 Mg at 1.99 to 2.01 Å and 1 Co at 2.28 to 2.33 Å", "O9": "1 P at 1.55 Å, 1 Co at 2.16 Å and 1 Sn at 2.35 Å", "O16": "1 P at 1.54 Å, 1 V at 2.02 Å (P–O–V 152°) and 1 Mg at 2.35 Å", "O19 and O22": "1 P at 1.56 to 1.58 Å, 1 V at 1.99 to 2.10 Å and 1 Mg at 1.98 to 2.04 Å"}, "shortest_distances_of_other_pairs_Å": {"Mg–Co": 3.04, "Sn–V": 3.07, "Mg–V": 3.29, "Mg–Sn": 3.59, "Co–Sn": 3.95}, "lowest_mixture_of_other_formulas": [{"formula": "VPO4", "space_group": "Cmcm", "share_of_atoms": 0.378, "formation_energy_eV_per_atom": -2.574, "structure_is_from": "the Materials Project"}, {"formula": "MgCo2(PO4)2", "space_group": "P2_1/c", "share_of_atoms": 0.176, "formation_energy_eV_per_atom": -2.353, "structure_is_from": "the Materials Project"}, {"formula": "Mg3V4(PO4)6", "space_group": "P-1", "share_of_atoms": 0.167, "formation_energy_eV_per_atom": -2.71, "structure_is_from": "the Materials Project"}, {"formula": "SnPO4", "space_group": "P2_1/c", "share_of_atoms": 0.162, "formation_energy_eV_per_atom": -2.233, "structure_is_by_analogy": true}, {"formula": "Sn3(PO4)2", "space_group": "P2_1/c", "share_of_atoms": 0.117, "formation_energy_eV_per_atom": -2.084, "structure_is_from": "the Materials Project"}], "energy_above_that_mixture_meV_per_atom": 60}, "notes_on_the_results": {"notes": ["The lowest orders that were compared lie within 1 meV per magnetic atom of each other, so in this method the crystal would order only below about 10 K, if at all, unless other pairs of spins couple more strongly.", "Through its 5 O, Mg shares edges with 1 Co, 1 V and 1 P, and corners with 1 V and 3 P. Through its 6 O, Co shares an edge with 1 Mg, and corners with 1 Sn and 6 P. Through its 5 O, Sn1 shares edges with 1 V and 2 P, and corners with 1 Co, 2 V and 1 P. Through its 3 O, Sn2 shares a face with 1 V, and corners with 3 P. Through its 6 O, V1 shares an edge with 1 Sn, and corners with 6 P. Through its 6 O, V2 shares an edge with 1 Mg, and corners with 1 Sn and 6 P. Through its 6 O, V3 shares a face with 1 Sn, and corners with 1 Mg, 1 Sn and 6 P. Through its 4 O, each P shares edges with 0 to 1 Mg and 0 to 1 Sn, and corners with 0 to 1 Mg, 1 Co, 0 to 2 Sn and 3 V.", "The formation energy is relative to hcp Mg, Co's fitted energy, grey Sn, V's fitted energy, black P (measured enthalpies usually start from red P or else from white P, which lies higher) and O₂'s fitted energy.", "No other structure of this formula was found to lie lower.", "The magnetic order is undecided, since the lowest states are too close to rank with confidence.", "Occupations of the d shells' natural orbitals, out of 1 for each spin, with U = 2.3 eV on Co and 1 eV on V: Co, majority 1.00 × 3, 0.99 × 2 and minority 0.99 × 2, 0.10, 0.08, 0.03; V1, majority 0.99, 0.32, 0.26, 0.25, 0.24 and minority 0.28, 0.25, 0.18, 0.17, 0.11; V2, majority 0.99, 0.98, 0.24, 0.19, 0.13 and minority 0.20, 0.18, 0.10, 0.07, 0.06; V3, majority 0.99 × 2, 0.25, 0.19, 0.14 and minority 0.21, 0.17, 0.10, 0.07, 0.06.", "The electrons with a U may settle in several states, and this is the lowest that a search found in this cell.", "The band gap is direct, at a point near k = (−0.23, 0.28, 0.3). Both edges of the gap belong to the majority spin. The conduction bands are as low at Γ, to within 0.01 eV. Here k is in the reciprocal axes of the conventional cell."]}, "run_times": {"relaxation_and_ground_state": ["The learned potential PET-OMat, first guess at the structure, which DFT may not use (37 atoms): 16 s on 4 vCPUs (AMD EPYC).", "r²SCAN+U single point, 84 runs: from 9 s (37 atoms, 12 k-points, spin-polarised, light settings) to 9.5 min (74 atoms, 40 k-points, spin-polarised) on 16 vCPUs, summing to 1.8 h.", "r²SCAN+U search for the lowest filling of the orbitals, 2 runs (37 atoms, 8 k-points, spin-polarised, light settings): 53 s to 9.4 min each on 16 vCPUs (Intel Xeon).", "r²SCAN+U relaxation, 2 runs (37 atoms, 48 k-points, spin-polarised): 3.7 min (9 steps) and 5.3 min (7 steps) on 16 vCPUs (Intel Xeon).", "r²SCAN+U single point with band energies, 3 runs (37 atoms, spin-polarised): from 1.9 min (3×3×3 k-mesh, bands at 19 k-points) to 6.3 min (80 k-points, bands at 197 k-points) on 16 vCPUs (Intel Xeon), summing to 13 min.", "r²SCAN+U+SOC single point with band energies (37 atoms, 3×3×3 k-mesh, bands at 19 k-points): 2.7 min on 16 vCPUs (Intel Xeon).", "Together these used 38 vCPU-hours."]}}